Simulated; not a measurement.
{"formula": "Rb2K3WO6", "space_group": "C2/m", "property": "band gap", "method": {"name": "HSE06, without phonons or spin–orbit coupling", "program": "dft", "known_error": "We have no test on such magnets, and in our tests on 44 magnetic insulators of 3d metals HSE06 missed the measured gap by 0.7 eV on average."}, "notes": ["HSE06 with spin–orbit coupling isn't set up here for magnets.", "Spin–orbit coupling, which is left out, may change this gap.", "Coordinates of k are in the reciprocal axes of the conventional cell.", "The remaining notes are on the crystal's structure and ground state.", "Without a U, r²SCAN can turn an insulating oxide or halide with moments into a metal.", "r²SCAN can give a metal moments that are too large, or that the real one lacks, and can choose the wrong order."], "caution": "The crystal's structure or ground state is in some doubt; see the notes after the results.", "structure": {"cell": {"a": 6.633, "b": 11.401, "c": 6.23, "beta": 111.85}, "sites": [["Rb", "4g", 0, 0.1672, 0], ["K", "2c", 0, 0, 0.5], ["K", "4h", 0, 0.3378, 0.5], ["W", "2b", 0, 0.5, 0], ["O", "4i", 0.3256, 0, 0.1888], ["O", "8j", 0.1848, 0.3802, 0.1985]], "relaxed_in": "r²SCAN", "starting_structure": "a calculated one from the Alexandria database"}, "values": {"band_gap_eV": 0.69, "gap_type": "direct", "valence_top_at": "Γ", "conduction_bottom_at": "Γ", "least_direct_gap_eV": 0.69, "band_gap_with_spin_orbit_eV": null, "sizes_of_the_largest_moments_within_atomic_spheres_μB": {"O": 0.25}}, "ground_state": {"method": "r²SCAN", "program": "dft", "energy_above_hull_meV_per_atom": 111, "band_gap_eV": 0.0, "band_gap_with_spin_orbit_eV": 0.0, "magnetic_order": "ferromagnetic", "kind_of_order_is_decided_in_this_method": false}, "notes_on_the_results": {"notes": ["Both edges belong to the minority spin.", "The valence bands are as high at a point near k = (0.12, 0, 0.27), to within 0.01 eV.", "The structure was relaxed as a metal's, since r²SCAN leaves it no gap.", "The remaining notes are on the crystal's structure and ground state.", "The magnetic order is undecided, since the lowest states are too close to rank with confidence.", "The ground state's Fermi level lies about 0.1 eV below a gap of about 3.6 eV, with 1 hole between them for every 12 atoms."]}, "run_times": {"this_property": ["HSE06 single point with band energies, 2 runs (12 atoms, 80 k-points, spin-polarised): 55 s (bands at 5 k-points) and 1.8 min (bands at 12 k-points) on 16 vCPUs (Intel Xeon).", "PBEsol+U single point (12 atoms, 18 k-points, spin-polarised): 13 s on 4 vCPUs (Intel Xeon).", "HSE06 single point (12 atoms, 80 k-points, spin-polarised): 54 s on 16 vCPUs (Intel Xeon).", "Together these used 58 vCPU-minutes."]}}